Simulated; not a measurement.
{"formula": "LaIr3Si2", "space_group": "P6/mmm", "property": "Bader charges", "method": {"name": "r²SCAN, with Bader's analysis of the density", "program": "our DFT code", "known_error": "In our tests on over 100 crystals, our DFT code's and VASP's mean charges of an element differed by 0.01 e in the median, and by about 0.3 e at most, in perchlorates, where our DFT code's match a calculation with all the electrons."}, "notes": ["A Bader charge is not an oxidation state: in a salt it's usually smaller, and in an alloy it also counts how the atoms share the space.", "Our own script averages the atoms' charges, and gives any maximum of the density on a bond between two like atoms of a non-metal or metalloid to those atoms.", "Electrons between the atoms, as in an electride, count as an atom's unless the density has a maximum there.", "The values leave out spin–orbit coupling."], "structure": {"cell": {"a": 5.632, "c": 3.668}, "sites": [["La", "1a", 0, 0, 0], ["Ir", "3g", 0.5, 0, 0.5], ["Si", "2c", "1/3", "2/3", 0]], "relaxed_in": "r²SCAN", "starting_structure": "a calculated one from the Alexandria database"}, "values": {"mean_charges_e": {"La": 1.69, "Ir": -1.22, "Si": 0.98}, "mean_basin_volumes_Å3": {"La": 19.5, "Ir": 20.4, "Si": 10.1}}, "ground_state": {"method": "r²SCAN", "program": "our DFT code", "energy_above_hull_meV_per_atom": 25, "magnetic_order": "none"}, "notes_on_the_results": {"notes": ["The remaining notes are on the crystal's structure and ground state.", "The crystal lies 25 meV per atom above another structure of this formula, one built by analogy with a form of PrIr₃Si₂, in space group Imma."]}, "run_times": {"this_property": ["Our DFT code, r²SCAN single point with Bader charges (6 atoms, 1,134 k-points): 46 s on 4 vCPUs (Intel Xeon)."]}}